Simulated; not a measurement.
{"formula": "Cs2Sb2OF10", "space_group": "P2/c", "property": "Bader charges", "method": {"name": "r²SCAN, with Bader's analysis of the density", "program": "our DFT code", "known_error": "In our tests on over 100 crystals, our DFT code's and VASP's mean charges of an element differed by 0.01 e in the median, and by about 0.3 e at most, in perchlorates, where our DFT code's match a calculation with all the electrons."}, "notes": ["A Bader charge is not an oxidation state: in a salt it's usually smaller, and in an alloy it also counts how the atoms share the space.", "Our own script averages the atoms' charges, and gives any maximum of the density on a bond between two like atoms of a non-metal or metalloid to those atoms.", "The values leave out spin–orbit coupling.", "The remaining notes are on the crystal's structure and ground state.", "The gap of a halide in r²SCAN is typically 25 to 35% too narrow, by our tests."], "values": {"mean_charges_e": {"Cs": 0.96, "Sb": 3.35, "O": -1.26, "F": -0.74}, "mean_basin_volumes_Å3": {"Cs": 35.9, "Sb": 8.3, "O": 15.6, "F": 16.4}}, "structure": {"cell": {"a": 7.474, "b": 5.232, "c": 13.978, "beta": 100.27}, "sites": [["Cs", "4g", 0.2624, 0.1041, 0.0908], ["Sb", "4g", 0.2075, 0.4861, 0.8327], ["O", "2e", 0, 0.3649, 0.25], ["F", "4g", 0.082, 0.1849, 0.8595], ["F", "4g", 0.142, 0.3638, 0.4467], ["F", "4g", 0.2909, 0.3417, 0.7237], ["F", "4g", 0.3467, 0.2161, 0.3177], ["F", "4g", 0.4171, 0.3475, 0.9141]], "relaxed_in": "r²SCAN", "starting_structure": "a calculated one from the Materials Project"}, "ground_state": {"method": "r²SCAN", "program": "our DFT code", "energy_above_hull_meV_per_atom": 0, "magnetic_order": "none"}, "run_times": {"this_property": ["Our DFT code, r²SCAN single point with Bader charges (30 atoms, 80 k-points): 18 s on 16 vCPUs (AMD EPYC)."]}}